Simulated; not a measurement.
{"material": "amorphous Zr₉₀Ti₁₀ oxide", "nominal_atomic_percent": {"O": 66.67, "Ti": 3.33, "Zr": 30.0}, "how_its_cells_were_made": "The learned potential PET-MAD-S 1.6 cooled 6 melts of about 100 atoms (starting temperature 3500 to 4200 K) at 80 to 280 K/ps, with its pressure corrected to DFT's, to 45% of their starting temperature, and then to 300 K in a few ps. VASP, in r²SCAN+rVV10 without spin, then relaxed each glass's atoms and volume at 0 K. Springs kept the hot anions from pairing. So fast a quench leaves more disorder than a real glass has, and the composition may really crystallise or unmix.", "cell": "Number 4 of 6. One cell's values scatter about the glass's.", "atoms_in_the_cell": {"O": 66, "Ti": 3, "Zr": 30}, "structure": {"method": "A learned potential's quench, last relaxed in r²SCAN+rVV10 by our DFT code.", "cubic_cell_side_angstrom": 10.648, "positions_angstrom": {"O": [[4.93, 5.4, 5.07], [9.35, 2.02, 2.65], [5.41, 2.84, 5.5], [10.64, 5.11, 5.23], [6.56, 2.7, 8.25], [3.09, 5.63, 1.22], [7.43, 4.5, 2.28], [9.77, 4.02, 7.39], [8.83, 9.85, 2.85], [2.36, 5.38, 6.36], [5.65, 8.27, 5.38], [6.68, 8.17, 7.69], [7.54, 6.46, 4.92], [6.57, 10.3, 4.05], [10.26, 0.92, 4.92], [3.26, 1.92, 4.41], [8.84, 1.64, 8.71], [4.43, 6.12, 7.93], [3.98, 9.99, 3.7], [5.6, 7.1, 10.35], [0.68, 5.73, 0.37], [3.48, 0.73, 8.32], [4.87, 0.19, 6.01], [5.98, 6.64, 2.82], [8.58, 5.18, 10.61], [7.59, 10.31, 10.36], [2.39, 4.91, 3.69], [3.26, 7.37, 4.47], [10.08, 0.2, 0.34], [8.48, 7.35, 2.17], [9.85, 10.04, 7.6], [4.89, 2.18, 10.08], [1.07, 2.14, 8.52], [2.69, 2.75, 1.06], [6.73, 2.21, 3.31], [9.05, 6.91, 7.91], [4.84, 3.99, 3.01], [10.25, 4.54, 2.62], [7.42, 2.36, 0.46], [1.63, 8.06, 6.2], [5.57, 4.72, 0.4], [8.41, 3.45, 4.96], [4.53, 9.64, 10.33], [1.37, 0.0, 2.94], [1.84, 10.42, 5.68], [7.58, 1.16, 6.05], [8.42, 9.36, 5.34], [8.04, 7.74, 10.3], [1.4, 9.38, 8.71], [2.66, 4.31, 9.31], [3.51, 8.0, 1.84], [3.43, 3.07, 7.21], [10.55, 8.19, 0.15], [3.79, 8.75, 7.57], [0.75, 5.95, 8.3], [1.17, 2.54, 3.06], [2.82, 7.33, 9.76], [10.1, 7.55, 5.24], [6.52, 8.93, 1.69], [1.07, 7.14, 2.78], [7.2, 4.92, 6.82], [1.29, 2.94, 5.63], [1.96, 0.52, 10.47], [6.26, 0.1, 8.28], [4.83, 1.04, 1.97], [0.17, 3.01, 0.53]], "Ti": [[7.27, 1.35, 9.52], [3.15, 9.75, 9.0], [1.58, 1.08, 4.41]], "Zr": [[2.92, 2.3, 9.74], [1.68, 7.42, 0.94], [1.2, 3.96, 7.54], [10.5, 9.48, 5.89], [5.59, 2.87, 1.33], [8.86, 9.19, 0.96], [4.98, 1.78, 7.36], [7.06, 6.29, 1.0], [2.41, 6.97, 7.75], [4.04, 6.2, 3.01], [5.12, 1.15, 4.06], [8.12, 2.93, 7.03], [6.75, 9.85, 6.38], [1.26, 6.61, 4.66], [6.59, 4.32, 4.15], [9.08, 5.95, 6.25], [8.99, 3.54, 1.25], [4.15, 5.65, 9.98], [10.37, 3.35, 4.27], [3.52, 9.13, 5.46], [7.42, 8.23, 3.65], [4.68, 9.63, 1.76], [3.44, 3.81, 5.26], [6.36, 8.84, 9.56], [0.88, 1.23, 1.45], [1.5, 4.31, 1.69], [0.15, 0.4, 9.06], [5.91, 6.51, 6.57], [8.33, 0.84, 4.0], [9.82, 6.53, 9.71]]}}, "density": {"method": "The volume that VASP's r²SCAN+rVV10 gave after the learned potential's quench.", "known_error": "It was 4% from the measured density (root mean square) in 45 oxide glasses and dense films.", "g_per_cm3": 5.41}, "thermal_conductivity": {"method": "Calculated by the harmonic theory of Allen and Feldman, in r²SCAN+rVV10 without spin, by our plane-wave PAW DFT code. That relaxed the cell's atoms again at its volume, to 0.003 eV/Å, and found its force constants by perturbation theory, at 500 eV and Γ. They were interpolated to 4×4×4 wavevectors, with the long-ranged forces of the Born charges. A mode's diffusivity sums its couplings to the others by the heat flux, and we gave that sum's delta function a Gaussian's standard deviation of 1.2 meV, which is four spacings of the lower half of the modes. The modes have Bose–Einstein statistics, and the structure is frozen at every temperature. Anharmonicity, the long free paths of sound waves, any electrons' heat and a film's interfaces are left out.", "known_error": "It usually reads low, and it failed its check on films. For about 55 bulk oxide glasses at room temperature, it gave a median 0.8 of the measured value, and 0.65 to 1.1 for eight in ten. About a quarter of those were measured as diffusivities, which we multiplied by our own heat capacities. For 19 oxide and nitride films the median was 0.8 too, but that range was 0.5 to 1.6, and it predicted the changes between one laboratory's films no better than assuming none. In–Zn and In–Ga–Zn oxides read 0.45 to 0.75, and no oxide of Hf or Zr could be checked. Other temperatures are nearly unchecked, and the cold values can be much lower still, as Si₃N₄'s was at 100 K.", "at_300_k_w_per_m_k": 1.06, "along_x_y_and_z_at_300_k_w_per_m_k": [1.09, 1.04, 1.03], "by_temperature_w_per_m_k": {"100 K": 0.505, "150 K": 0.72, "200 K": 0.873, "250 K": 0.981, "300 K": 1.06, "400 K": 1.15, "500 K": 1.2, "600 K": 1.23}}, "dielectric_response": {"method": "Perturbation theory in r²SCAN+rVV10 by our DFT code, on a shifted 2×2×2 mesh, with the ions' part from the harmonic modes at Γ. One soft mode can dominate that part in a cell.", "known_error": "These weren't themselves checked against measurements. In 356 oxide cells both constants were a median 2% above those of a method in VASP, whose static constant erred by about 25% against measured oxides. That one was 1.6 to 1.8 times too high for five of nine films with much La or Zr, and only 0.4 to 0.6 of the four highest measured constants, those of Nb₂O₅, SrTa₂O₆, LaLuO₃ and a bismuth borate.", "electronic_dielectric_constant": 4.83, "static_dielectric_constant": 23.1, "mean_born_charges_e": {"O": -2.58, "Ti": 4.93, "Zr": 5.17}}, "notes_on_the_results": {"remarks": ["2 of the 6 melts showed Bragg peaks at first, and ended amorphous only when cooled again, faster."]}, "run_times": ["r²SCAN+rVV10 relaxation, perturbation theory with a field and Allen–Feldman sums in our DFT code (99 atoms): 542 s on 16 vCPUs (AMD EPYC)."]}